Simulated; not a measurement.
{"step": "Hf(HN(CH3)2)(N(CH3)2)2(NH2)* → Hf(N(CH3)2)2(NH2)* + HN(CH3)2*", "face": "HfN(100)", "about": "Part of a network of reactions for the thermal atomic layer deposition of HfN on itself. The slab was cut from the crystal at rev-vdW-DF2's lattice (a = 4.529 Å), and is 6.9 Å thick, with its lowest 50% of atoms held and Hf and N outermost. In rev-vdW-DF2 it had the lowest surface energy of 6 endings with the film's own formula, of 6 low-index faces that aren't polar, each in its smallest cell. In rev-vdW-DF2's tests of this slab with Cl, CO and an adatom, a finer k-mesh than the energies' moved an energy of adsorption by up to 0.02 eV (1.1%), a wider cell (where the site was the same) by 0.01 eV (0.6%), and more held layers by 0.07 eV (3.0%), where the percentages are of those energies' mean size. Its low work function can bring the program's warning of density in the vacuum, but 7.5 Å more vacuum moved the energies of NH₃, NH₂ and Br by at most 0.001 eV (0.1% of their binding). Vibrations are taken on a rigid slab, so by the reduced mass the stretch of a bond to one of its N, other than H's, can be a quarter or more too low.", "method": "Plane-wave PAW DFT in our DFT code. rev-vdW-DF2 made the structures and vibrations, from starts that learned potentials proposed, and r²SCAN+rVV10, optB88-vdW and RPBE are single points on those structures. optB88-vdW is close kin to rev-vdW-DF2, so their agreement shows little, and RPBE has no dispersion, so it binds large fragments too weakly. A star marks what is adsorbed. Each fragment is alone in its cell on a clean face, where a film that grows is crowded and rough. Energies are electronic, with no zero-point energy unless they say so. The slab is Hf60N60, with its lowest 60 atoms held, in a cell of 1.54 nm² by 25 Å, with a dipole correction. Its k-mesh is 2×2 shifted for structures and 3×3 shifted for energies, which are extrapolated from a Gaussian smearing of 0.2 eV. Each energy had a search for lower electronic states. rev-vdW-DF2's also tested for a magnet, and the other methods have spin only where it found one. Wavenumbers are with the slab held still, so by the reduced mass the stretch of a bond to one of its atoms is too low, by up to about half where that atom is much the lighter. Reactants and products are each at their lowest found, and apart, from runs that aren't among those timed here. Atoms count as bonded within 1.22 times the sum of their covalent radii plus 0.1 Å, and hollows of different stacking aren't told apart.", "search": "The learned potential PET-MAD began 18 scans and 40 guesses with the bonds half made, and refined the lowest, which it also tried at 24 other places. Another learned potential climbed from 32 copies of the lowest tops. A second search began from a low pose of Hf(HN(CH3)2)(N(CH3)2)2(NH2)* that DFT had relaxed. DFT tried 3 of the lowest paths, and a lower one may exist. Moves between sites and conformers are taken to be faster than the step. One calculator jumped between all these structures, which is the likely cause of any warning on its trajectory's energy.", "known_errors": ["Against 15 barriers of small molecules on Ru, Rh, Ir and NiAl, derived from measurements (three are those of functionals that match molecular beams, one of them RPBE), the mean absolute error was 0.41 eV (46% of the mean size) in rev-vdW-DF2, 0.50 (55%) in r²SCAN+rVV10, 0.35 (39%) in optB88-vdW and 0.16 (18%) in RPBE. On average rev-vdW-DF2 put the 7 from the gas 0.56 eV (77%) too low, the 5 splittings on the surface 0.29 eV (31%) too low and the 3 recombinations 0.28 eV (22%) too high. In rev-vdW-DF2, 29 differences between them of over 0.2 eV (0.87 on average) were 58% off, and 86% had the right sign. So rev-vdW-DF2 missed our pass mark (0.2 eV and 25%, with differences under 50% off and 85% right in sign). RPBE met it. Trends between faces are barely tested. No measured case had a halogen, a precursor or a large ligand, or was on Mo or a silicide.", "In all 26 whole reactions that were checked against tabulated enthalpies (of metal halides, carbonyls and RuO₄), all four methods put the way from the gaseous precursor to the film too far uphill, by a mean 1.6 to 1.9 eV a molecule (47% to 57% of the mean size). Their spread doesn't show this error, and how it's shared among the steps is unknown.", "A random 162 steps were searched again on PET-MAD alone, about three times as hard and from another seed. In rev-vdW-DF2 its top was over 0.1 eV lower (about 14% of a typical barrier) in 24, and that much higher in 11. Only 10 of the lower ones were converged saddles that lead to the products, and those were at most 0.5 eV lower.", "As a test of the program alone, VASP made r²SCAN+rVV10 single points on the same structures for 1099 steps of smaller fragments without spin. Its barriers differed from our DFT code's by a mean 0.004 eV (0.6% of their mean size), and by at most 0.03."], "outcome": "On the lowest proposed path DFT found no saddle, and its start relaxed straight to the products. The top is no stationary point: DFT relaxed it with its reacting coordinates held where PET-MAD's path was highest, and with springs on any other bond within the adsorbate that was about to part.", "top_above_the_reactants_eV": {"rev-vdW-DF2": 0.78, "r²SCAN+rVV10": 0.83, "optB88-vdW": 0.76, "RPBE": 0.42, "range": "0.41 eV, 59% of their mean size (0.07 eV without RPBE)"}, "reaction_energy_eV": {"rev-vdW-DF2": -0.03, "r²SCAN+rVV10": -0.09, "optB88-vdW": -0.04, "RPBE": 0.08, "range": "0.17 eV, of values near zero (0.06 eV without RPBE)", "signs": "differ, but only by RPBE's"}, "rates": {"about": "By transition-state theory, at kT/h over the highest in free energy of the top and the two sides, with no tunnelling, diffusion or count of equivalent paths. Where two fragments meet, a constant is per site, and is to be multiplied by both coverages. The adsorbate's atoms vibrate harmonically on a rigid slab, with imaginary modes and those under 50 cm⁻¹ raised to that, which understates the entropy of what is loosely bound.", "°C": [200, 300, 400], "forward": {"rev-vdW-DF2_zero_point_change_to_the_top_eV": -0.08, "rev-vdW-DF2_prefactor_over_the_top_at_300_°C_per_s": "2.1e+14", "log10_rate_constant_per_s": {"rev-vdW-DF2": [6.8, 8.2, 9.1], "r²SCAN+rVV10": [6.2, 7.7, 8.7], "optB88-vdW": [7.0, 8.3, 9.3], "RPBE": [10.6, 11.3, 11.8], "range": [4.4, 3.6, 3.1], "range_without_RPBE": [0.8, 0.6, 0.6]}}, "backward": {"rev-vdW-DF2_zero_point_change_to_the_top_eV": -0.06, "rev-vdW-DF2_prefactor_over_the_top_at_300_°C_per_s": "8.6e+13", "log10_rate_constant_per_s": {"rev-vdW-DF2": [6.0, 7.4, 8.4], "r²SCAN+rVV10": [4.7, 6.3, 7.5], "optB88-vdW": [6.0, 7.5, 8.5], "RPBE": [10.9, 11.5, 11.9], "range": [6.2, 5.2, 4.4], "range_without_RPBE": [1.3, 1.2, 1.0]}}}, "in_rev-vdW-DF2": {"apart": {"Hf(HN(CH3)2)(N(CH3)2)2(NH2)*": "Hf to 4 Hf and 1 N; N to 1 Hf (×3)", "Hf(N(CH3)2)2(NH2)*": "Hf to 4 Hf and 1 N; N to 1 Hf (×3)", "HN(CH3)2*": "N to 1 Hf"}, "along_the_path": {"top": {"eV_against_the_top_on_the_structures_mesh": 0.0, "parting_Hf1–N6_Å": 3.74, "bonded": "Hf to 4 Hf and 1 N; N to 1 Hf (×2)"}, "after": {"eV_against_the_top_on_the_structures_mesh": -0.27, "parting_Hf1–N6_Å": 3.25, "bonded": "Hf to 4 Hf and 1 N; N to 1 Hf (×3)"}}, "at_the_top": {"bonds_to_the_slab_Å": {"Hf1–N(s)": [2.26], "Hf1–Hf(s)": [3.17, 3.2, 3.22, 3.26], "N16–Hf(s)": [2.29], "N30–Hf(s)": [2.27]}, "own_bonds_Å": {"C2–N6": 1.46, "N6–C8": 1.46, "Hf1–N16": 2.25, "C12–N16": 1.47, "N16–C17": 1.47, "Hf1–N25": 2.08, "C21–N25": 1.45, "N25–C26": 1.46, "Hf1–N30": 2.21}, "bader_charge_e": -0.45, "bader_charges_e": {"Hf1": 1.68, "C2": 0.3, "N6": -1.03, "C8": 0.33, "C12": 0.3, "N16": -1.21, "C17": 0.29, "C21": 0.34, "N25": -1.2, "C26": 0.33, "N30": -1.33}, "work_function_eV": {"clean": 2.87, "with_it": 2.53}, "d_band_centre_of_the_bonded_atoms_when_clean_eV": 1.44, "largest_move_of_a_slab_atom_Å": 0.17, "wavenumbers_cm-1": "124i 37 52 61 70 78 87 90 92 109 111 119 125 137 156 172 196 210 231 245 250 261 275 281 286 302 309 352 386 408 436 473 499 509 596 625 818 894 930 935 998 1022 1041 1057 1065 1067 1093 1115 1119 1127 1131 1145 1197 1213 1228 1367 1374 1383 1392 1398 1408 1411 1413 1417 1425 1427 1428 1430 1433 1440 1448 1458 1461 1477 1481 2797 2826 2830 2840 2845 2854 2866 2867 2876 2882 2885 2924 2952 2961 2963 2965 2969 2997 3204 3304 3375", "structure_Å": "Hf1 0.00 0.00 2.24; C2 -0.17 -4.80 2.99; H3 0.85 -4.73 2.58; H4 -0.66 -5.71 2.57; H5 -0.09 -4.96 4.08; N6 -0.93 -3.61 2.63; H7 -0.40 -2.76 2.90; C8 -2.25 -3.58 3.25; H9 -2.21 -3.75 4.35; H10 -2.73 -2.61 3.05; H11 -2.89 -4.36 2.80; C12 0.43 3.12 2.92; H13 -0.54 3.34 2.45; H14 0.28 2.96 4.01; H15 1.06 4.03 2.82; N16 1.08 1.97 2.29; C17 2.38 1.77 2.94; H18 2.86 0.85 2.57; H19 3.06 2.63 2.73; H20 2.27 1.70 4.04; C21 1.61 -1.81 4.36; H22 2.22 -1.31 5.14; H23 2.26 -1.97 3.48; H24 1.32 -2.80 4.76; N25 0.46 -1.01 3.99; C26 -0.43 -0.84 5.13; H27 -1.31 -0.22 4.87; H28 -0.81 -1.81 5.51; H29 0.08 -0.34 5.98; N30 -1.95 1.03 2.26; H31 -2.73 0.42 2.55; H32 -2.04 1.90 2.80; Hf(s) -2.05 1.19 0.00; Hf(s) 1.12 1.99 0.00; Hf(s) -1.22 -1.98 0.01; Hf(s) 1.89 -1.17 -0.03; N(s) -0.09 0.07 -0.02"}}, "notes": ["Whatever has over nine atoms other than H is in a wider cell than the rest. Each energy is taken against its own cell's clean slab."], "run_times": ["a search for a fragment's poses with the learned potential PET-MAD (152 atoms): 1,262 s on 16 vCPUs (AMD EPYC).", "a search for a step's saddles with the learned potential PET-MAD, 2 runs (152 atoms): 1,969 to 3,257 s each on 16 vCPUs (AMD EPYC, Intel Xeon).", "rev-vdW-DF2 search for a saddle and its ends in our DFT code, with the learned potential PET-MAD choosing the steps, 2 runs (152 atoms): 4,609 to 13,777 s each on 16 vCPUs (Intel Xeon).", "rev-vdW-DF2 relaxation of a slab in our DFT code (120 atoms): 125 s on 16 vCPUs (AMD EPYC).", "a run of our DFT code that needed more memory, 2 runs (120 to 152 atoms): 327 to 1,107 s each on 16 vCPUs (Intel Xeon).", "rev-vdW-DF2 single point on a slab in our DFT code, with a search for lower electronic states, 2 runs (120 to 152 atoms): 928 to 1,297 s each on 32 vCPUs (AMD EPYC, Intel Xeon).", "r²SCAN+rVV10 single point on a slab in our DFT code, with a search for lower electronic states, 2 runs (120 to 152 atoms): 838 to 899 s each on 16 vCPUs (Intel Xeon).", "optB88-vdW single point on a slab in our DFT code, with a search for lower electronic states, 2 runs (120 to 152 atoms): 219 to 325 s each on 16 vCPUs (AMD EPYC).", "RPBE single point on a slab in our DFT code, with a search for lower electronic states, 2 runs (120 to 152 atoms): 162 to 299 s each on 16 vCPUs (AMD EPYC, Intel Xeon).", "rev-vdW-DF2 single point on a slab in our DFT code, with a search for lower electronic states (120 atoms): 70 s on 16 vCPUs (AMD EPYC).", "searches for saddles and their ends with a learned potential, and not DFT (152 atoms): 39 s on one shared H100.", "rev-vdW-DF2 force constants of an adsorbate by finite differences in our DFT code, 6 runs (152 atoms): 1,560 to 3,455 s each on 16 vCPUs (Intel Xeon)."]}